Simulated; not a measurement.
{"formula": "CuMn2(AsO4)2", "space_group": "P-1", "property": "Bader charges", "method": {"name": "r²SCAN+U (U = 3 eV on Cu and 1.7 eV on Mn), with Bader's analysis of the density", "program": "our DFT code", "known_error": "In our tests on over 100 crystals, our DFT code's and VASP's mean charges of an element differed by 0.01 e in the median, and by about 0.3 e at most, in perchlorates, where our DFT code's match a calculation with all the electrons."}, "notes": ["Sites are numbered by element in the order of the structure's list, and are given only where an element's atoms differ by 0.05 e or more.", "A Bader charge is not an oxidation state: in a salt it's usually smaller, and in an alloy it also counts how the atoms share the space.", "Our own script averages the atoms' charges, and gives any maximum of the density on a bond between two like atoms of a non-metal or metalloid to those atoms.", "The remaining notes are on the crystal's structure and ground state.", "In our tests on ten oxides and oxychlorides of divalent Cu, the gap in r²SCAN with a U missed measured ones by 0.4 eV on average, and was from 1.0 too narrow to 0.4 too wide.", "r²SCAN+U can choose the wrong magnetic order, or give one to a crystal that really has none.", "Where Cu is beyond divalent, the gap and the moments can be false: r²SCAN with a U gave both to LaCuO₃, whose films are paramagnetic metals (Wang et al., arXiv:2504.07369, 2025)."], "structure": {"cell": {"a": 5.065, "b": 5.497, "c": 6.805, "alpha": 69.7, "beta": 86.51, "gamma": 69.07}, "sites": [["Cu", "1a", 0, 0, 0], ["Mn", "2i", 0.2721, 0.2431, 0.3106], ["As", "2i", 0.3706, 0.3483, 0.7782], ["O", "2i", 0.1569, 0.6762, 0.6589], ["O", "2i", 0.2331, 0.2071, 0.0075], ["O", "2i", 0.3067, 0.6474, 0.1643], ["O", "2i", 0.3997, 0.1522, 0.6283]], "relaxed_in": "r²SCAN+U (U = 3 eV on Cu and 1.7 eV on Mn)", "starting_structure": "a calculated one from the Open Quantum Materials Database"}, "values": {"mean_charges_e": {"Cu": 1.24, "Mn": 1.59, "As": 2.82, "O": -1.26}, "charges_of_unlike_sites_e": {"O1": -1.25, "O2": -1.25, "O3": -1.24, "O4": -1.29}, "mean_basin_volumes_Å3": {"Cu": 11.9, "Mn": 11.1, "As": 7.4, "O": 14.6}}, "ground_state": {"method": "r²SCAN+U", "program": "our DFT code", "energy_above_hull_meV_per_atom": 0, "magnetic_order": "antiferromagnetic"}, "run_times": {"this_property": ["Our DFT code, r²SCAN+U single point with Bader charges (26 atoms, 140 k-points, spin-polarised): 89 s on 16 vCPUs (AMD EPYC)."]}}